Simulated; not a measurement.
{"formula": "TlSb4F13", "space_group": "I-4", "property": "lattice thermal conductivity", "of": {"temperature_K": 600}, "method": {"name": "the phonons' Boltzmann equation with three-phonon, four-phonon and isotope scattering, and wave-like tunnelling between branches, on forces from r²SCAN", "program": "The DFT code, phono3py 4.13 and FourPhonon 1.3, with our own scripts for the force constants", "known_error": "In our tests near 300 K, some in PBEsol, crystals that were too anharmonic for this method or had imaginary modes came out at 0.3 to 4 times the measured value."}, "notes": ["An element's sites are numbered in the order in which the structure lists them.", "Wavevectors q are in the reciprocal axes of the conventional cell.", "The vibrations are calculated without spin–orbit coupling, which can shift them with such heavy atoms.", "The remaining notes are on the crystal's structure and ground state.", "Without spin–orbit coupling, the gap in r²SCAN of a halide of Tl or Pb is typically about 10% too narrow."], "caution": "Some of these results are doubtful; see the notes after them.", "values": {"conductivity_W_per_m_K": null}, "structure": {"cell": {"a": 9.559, "c": 6.564}, "sites": [["Tl", "2a", 0, 0, 0], ["Sb", "8g", 0.0218, 0.3003, 0.4958], ["F", "2c", 0, 0.5, 0.25], ["F", "8g", 0.0736, 0.8489, 0.6542], ["F", "8g", 0.0813, 0.3676, 0.904], ["F", "8g", 0.0993, 0.7653, 0.2774]], "relaxed_in": "r²SCAN", "starting_structure": "a measured one from the Crystallography Open Database"}, "ground_state": {"method": "r²SCAN", "program": "dft", "energy_above_hull_meV_per_atom": 0, "magnetic_order": "none"}, "notes_on_the_results": {"notes": ["The conductivity isn't settled, since at 600 K the calculated widths of its phonons are on average 56.6% of their frequencies, counting none as over 100%, and we trust this perturbation theory only up to 8%. Without four-phonon scattering, whose calculated rates are unsure once they are so high, the mean width would be 32.2%. The fitted force constants give no imaginary phonon.", "The solution itself came to 0.63 W/(m K), as a mean over directions. That and the figures below may be far off, and count as no values. In our tests, crystals that were too anharmonic mostly came out at 0.4 to 0.9 times their measured conductivities, but CuI at 4 times. The force constants were fitted to the forces in 78 randomly displaced supercells, with Born charges found by perturbation theory with r²SCAN.", "By direction, the solution came to 0.62 W/(m K) in the plane of a and b, and 0.67 along c.", "The heat capacity is 2.40 MJ/(m³ K). In displacements as large as classical thermal motion's, the cubic forces are 26% of the harmonic ones. The strongest bonds set that figure, which says little of a loosely held atom. Over all the modes, most of which carry little heat, the phonons' widths are on average 56.6% of their frequencies, and would be 32.2% without four-phonon scattering. Four-phonon collisions make 46% of the scattering of those that carry the heat.", "Half of the heat is carried by phonons below 58 cm⁻¹, and nine tenths below 514, in a spectrum that reaches 579 and whose widest gap runs from 296 to 446. Half is carried by free paths of over 0.08 nm, in modes that hold 4.6% of the heat capacity. Half is carried by phonons that are faster than 0.83 km/s, and half by those that live longer than 0.11 ps. These medians follow whichever modes still carry the heat, so more scattering can raise them.", "By frequency, in steps of 100 cm⁻¹ from zero, the shares of the heat are 55, 17, 11, 0, 6 and 11%. By branch, counted from the lowest at each wavevector, the first 6 carry 20, 15, 6, 2, 2 and 3%, and the other 48 together 51%.", "These are the 8 modes with the largest shares of the heat on this mesh of 350 wavevectors, each with its number of equivalent wavevectors, its frequency, speed and lifetime, and their joint share: branch 1 at q = (1/5, 0, 0), ×4, 2 cm⁻¹, 4.7 km/s, 0.46 ps, 14.7%; branch 2 at q = (1/5, 0, 0), ×4, 10 cm⁻¹, 1.4 km/s, 1.5 ps, 4.2%; branch 2 at q = (1/5, 0, 1/7), ×8, 15 cm⁻¹, 1.4 km/s, 0.69 ps, 3.6%; branch 2 at q = (1/5, 1/5, 0), ×4, 14 cm⁻¹, 1.4 km/s, 0.64 ps, 1.7%; branch 3 at q = (0, 0, 1/7), ×2, 23 cm⁻¹, 3.0 km/s, 0.20 ps, 1.4%; branch 3 at q = (1/5, 0, 0), ×4, 17 cm⁻¹, 2.4 km/s, 0.12 ps, 1.1%; branch 1 at q = (1/5, 0, 1/7), ×8, 12 cm⁻¹, 1.5 km/s, 0.15 ps, 0.9%; branch 1 at q = (2/5, 0, 0), ×4, 12 cm⁻¹, 1.8 km/s, 0.21 ps, 0.9%. The modes nearest Γ also stand for the longer waves that the mesh misses, so their shares, and those of the lowest frequencies, depend on the mesh. The four-phonon rates are sampled at random, so the lifetime and share of a mode that is scattered mostly that way can be far off.", "It would be 4% higher without four-phonon scattering, the same with one isotope of each element, and the same by relaxation times. Tunnelling between modes gives 97% of it, or 0.62 W/(m K), which is left out of the shares of the heat above. In grains of 100 nm, whose walls scatter every phonon, it is 0.63 W/(m K), or 100% as much. That includes 0.62 W/(m K) of tunnelling, which was calculated again with the walls' scattering added to the modes' widths. Of the heat in those grains, tunnelling aside, half is carried below 59 cm⁻¹ and nine tenths below 514, and the lowest three branches carry 41%. With tunnelling, the conductivity within such a grain is 0.62 W/(m K) along a, 0.62 along b and 0.67 along c. Tunnelling isn't calculated again for the mean values without four-phonon scattering and with one isotope of each element, but is held at 0.62 W/(m K).", "By the fitted force constants, the lowest optical mode at Γ is 26 cm⁻¹, with 49% of its kinetic energy on F (22% on F1 and 19% on F3), 30% on Sb and 21% on Tl; and the lowest mode of the waves that double the cell, at q = (1/2, 1/2, 0), is 17 cm⁻¹, with 51% of its kinetic energy on Sb, 29% on Tl and 20% on F. Under 40 cm⁻¹ the fit can be off by tens of cm⁻¹, and can hide a weak instability. A mode can be low because its atoms are heavy, so these shares needn't show which atom is held most loosely.", "At 600 K its phonons are strongly damped. Heat then also shifts their frequencies, which is left out, and can change the value by a third or more.", "A separate calculation of its harmonic spectrum, by frozen waves, found no imaginary mode at its own wavevectors."]}, "run_times": {"this_property": ["Drawing of randomly displaced supercells: 2 s on 4 vCPUs (Intel Xeon).", "r²SCAN single point, 70 runs: from 8 s (54 atoms, 2×2×2 k-mesh) to 26 s (90 atoms, 2×2×2 k-mesh) on 16 vCPUs, summing to 16 min.", "r²SCAN single point, 12 runs: from 17 s to 24 s (both of those: 54 atoms, 4 k-points) on 4 vCPUs (AMD EPYC), summing to 4.1 min.", "r²SCAN DFPT permittivity and Born charges with their ground state (18 atoms, 32 k-points, further k-points of its own for the field's response): 10 s on 16 vCPUs (AMD EPYC).", "phono3py and FourPhonon, phonon Boltzmann transport with three-phonon scattering and randomly sampled four-phonon processes, after a fit of force constants to given forces (18 atoms, 350 three-phonon q-points): 8.7 min on 16 vCPUs (AMD EPYC).", "Together these used 6.9 vCPU-hours."]}}